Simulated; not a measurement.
{"formula": "Rb2YbMgBi2", "space_group": "P-4m2", "property": "electric field gradients and quadrupole couplings", "method": {"name": "r²SCAN+rVV10", "program": "dft", "known_error": "In our tests on 74 crystals, 83 quadrupole couplings of various elements lay typically 10% from the measured ones, and within 25% four times in five, though small ones can be far off."}, "notes": ["The gradients are for atoms at rest. Vzz is the tensor's principal value of largest size. A coupling is the size of eQVzz/h, for the isotope's tabulated quadrupole moment Q (Stone, IAEA, INDC(NDS)-0833, 2021, and for Bi arXiv:2503.19488). The gradients are calculated with harder PAW data than usual, which can change the gradients at elements other than Bi by about a tenth.", "Spin–orbit coupling is left out, which can move the gradients at and beside Yb and Bi. In our tests it moved some heavy elements' by next to nothing, and Bi's in Bi₂Se₃ by over half.", "The remaining notes are on the crystal's structure and ground state.", "r²SCAN binds trivalent Yb too weakly, by about 0.6 eV for each Yb atom beyond its usual error, and divalent YbCl₂ by 0.4, in our tests against measurement.", "r²SCAN puts ytterbium's filled 4f states too high, so the real gap may be much wider than r²SCAN's.", "With spin–orbit coupling a gap in r²SCAN+rVV10 is usually too narrow, so it needn't be nearer the real one than the gap without."], "structure": {"cell": {"a": 5.128, "c": 8.686}, "sites": [["Rb", "2g", 0, 0.5, 0.3571], ["Yb", "1a", 0, 0, 0], ["Mg", "1b", 0.5, 0.5, 0], ["Bi", "2g", 0, 0.5, 0.7991]], "relaxed_in": "r²SCAN+rVV10", "starting_structure": "a calculated one from the Open Quantum Materials Database"}, "values": {"sites": {"Rb": {"Vzz_1e21_V_per_m2": -1.01, "asymmetry": 0.37, "isotope": "87Rb", "quadrupole_coupling_size_MHz": 3.25, "highest_NQR_line_MHz": 1.66}, "Yb": {"Vzz_1e21_V_per_m2": null}, "Mg": {"Vzz_1e21_V_per_m2": 0.75, "asymmetry": 0.0, "isotope": "25Mg", "quadrupole_coupling_size_MHz": 3.62, "highest_NQR_line_MHz": 1.09}, "Bi": {"Vzz_1e21_V_per_m2": -41.1, "asymmetry": 0.6, "Vzz_axis": "at right angles to c", "isotope": "209Bi", "quadrupole_coupling_size_MHz": 419, "highest_NQR_line_MHz": 67.8}}}, "ground_state": {"method": "r²SCAN+rVV10", "program": "dft", "energy_above_hull_meV_per_atom": 0, "magnetic_order": "none"}, "notes_on_the_results": {"notes": ["In 10²¹ V/m², Vzz comes out as +2.89 (asymmetry 0.00) at Yb. That isn't given as a value, since the f shell may be partly filled, and this calculation can't be relied on for which of its orbitals are filled.", "By Löwdin's projections, Bi's p orbital along the axis of Vzz holds 1.53 electrons, and the two across it 1.43 each on average. These counts move charge from anions to cations, so they compare only between sites with like neighbours, and to about 0.03 electron. In our tests an imbalance of under 0.2 electron followed the gradient poorly.", "The remaining notes are on the crystal's structure and ground state.", "Spin–orbit coupling takes the ground state's density of states at the Fermi level from 0.00 to 2.16 per eV per atom."]}, "run_times": {"this_property": ["r²SCAN+rVV10 single point with electric field gradients (6 atoms, 150 k-points, 800 eV cutoff): 91 s on 4 vCPUs (Intel Xeon).", "r²SCAN+rVV10 single point (6 atoms, 150 k-points): 26 s on 4 vCPUs (Intel Xeon).", "Together these used 7.8 vCPU-minutes."]}}